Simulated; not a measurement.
{"formula": "K2UTiSe4", "space_group": "P2/m", "property": "band gap", "method": {"name": "HSE06, without phonons or spin–orbit coupling", "program": "dft", "known_error": "We have no test on such magnets, and in our tests on four magnetic dioxides of actinides HSE06 missed the measured gap by 0.3 eV on average."}, "notes": ["The least direct gap is taken within one spin.", "HSE06's band edges were sought on its k-mesh, at points where the ground state's bands lie at or near their edges, and where its own levels pointed to a narrower gap. So a place that symmetry doesn't fix is usually taken from those bands, and is only rough.", "HSE06 can hold up moments and open a false gap in a compound that is really a metal, as many with one d electron or a mixed valence are.", "HSE06 with spin–orbit coupling isn't set up here for magnets.", "Spin–orbit coupling, which is left out, splits a partly filled f shell, and may change this gap markedly.", "Coordinates of k are in the reciprocal axes of the conventional cell.", "The remaining notes are on the crystal's structure and ground state.", "A partly filled 5f shell has several states in r²SCAN, and a calculation can end in one that is up to 0.1 eV per atom above the lowest, with another gap and another ranking of the magnetic orders.", "The ground state's moments on uranium are the spins alone, without the orbital moments that spin–orbit coupling brings. The real moments on uranium, and their order, may be quite different, or they may vanish.", "r²SCAN puts the filled 5f levels of uranium too high and the empty ones too low, so the real gap may be much wider than r²SCAN's.", "The ground state's two gaps alone don't show whether spin–orbit coupling has inverted the bands.", "r²SCAN+rVV10 can choose the wrong magnetic order, or give one to a crystal that really has none."], "caution": "The crystal's structure or ground state is in some doubt; see the notes after the results.", "structure": {"cell": {"a": 6.928, "b": 4.109, "c": 7.945, "beta": 107.5}, "sites": [["K", "1a", 0, 0, 0], ["K", "1e", 0.5, 0.5, 0], ["U", "1f", 0, 0.5, 0.5], ["Ti", "1g", 0.5, 0, 0.5], ["Se", "2m", 0.2498, 0, 0.7096], ["Se", "2n", 0.2823, 0.5, 0.3043]], "relaxed_in": "r²SCAN+rVV10", "starting_structure": "a calculated one from the Alexandria database"}, "values": {"band_gap_eV": 1.15, "gap_type": "indirect", "valence_top_at": "zone-boundary point k = (0.5, 0, −0.5)", "conduction_bottom_at": "near k = (0.29, 0, −0.29)", "least_direct_gap_eV": 1.19, "least_direct_gap_at": "near k = (0.29, 0, −0.29)", "band_gap_with_spin_orbit_eV": null}, "ground_state": {"method": "r²SCAN+rVV10", "program": "dft", "energy_above_hull_meV_per_atom": 14, "band_gap_eV": 0.23, "band_gap_with_spin_orbit_eV": 0.12, "magnetic_order": "ferromagnetic", "kind_of_order_is_decided_in_this_method": false}, "notes_on_the_results": {"notes": ["At their nearest, the two edges' k-points lie 0.22 Å⁻¹ apart.", "Both edges belong to the majority spin.", "The remaining notes are on the crystal's structure and ground state.", "The magnetic order is undecided, since an order that lay near or below parallel spins in rougher runs has no final run on this structure."]}, "run_times": {"this_property": ["HSE06 single point with band energies, 2 runs (8 atoms, 45 k-points, bands at 13 k-points, spin-polarised): 7.7 to 14 min each on 16 vCPUs (Intel Xeon).", "PBEsol+U single point, 2 runs (8 atoms, 12 k-points, spin-polarised): 13 s to 2.9 min each on 4 vCPUs (Intel Xeon).", "PBEsol+U search for the lowest filling of the orbitals (8 atoms, 12 k-points, spin-polarised, light settings): 2.5 min on 4 vCPUs (Intel Xeon).", "Together these used 6.3 vCPU-hours."]}}